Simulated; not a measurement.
{"formula": "K2NiSb2", "space_group": "Cmcm", "property": "relaxed structure and formation energy", "method": {"name": "r²SCAN+rVV10", "program": "dft"}, "notes": ["A learned potential took the relaxation's first steps, and DFT finished it. No distortion of lower symmetry was looked for, except any that an order of spins or orbitals brings, so the crystal may be unstable against one.", "The values with spin–orbit coupling rest on a further run, with no atom moved. All the others leave it out.", "The hull is built from a list of measured and predicted phases of these elements, in the same method. Most of those were relaxed by a learned potential and then loosely by DFT, which in a few left the potential's cell as it was.", "In our tests the cohesive energies of 22 transition metals missed by 0.4 eV per atom on average, and a compound carries its elements' errors in proportion.", "A label such as K1 counts that element's sites, in the structure's order.", "The formation energy is relative to bcc K, ferromagnetic fcc Ni and rhombohedral Sb.", "Our list of phases has no other structure of this formula, so none was compared.", "Without spin–orbit coupling, a narrow gap in r²SCAN+rVV10 of a compound of Sb, Te, Hg or Tl can be too wide as well as too narrow."], "caution": "Some of these results are doubtful; see the notes after them.", "values": {"formation_energy_eV_per_atom": -0.421, "energy_above_hull_meV_per_atom": 34, "cohesive_energy_eV_per_atom": 2.89, "band_gap_eV": 0.19, "gap_is_direct": true, "least_direct_gap_eV": 0.19, "density_g_per_cm3": 4.16, "volume_Å3_per_atom": 30.34, "magnetic_order": "none", "formation_energy_with_spin_orbit_eV_per_atom": -0.422, "band_gap_with_spin_orbit_eV": 0.21, "least_direct_gap_with_spin_orbit_eV": 0.21, "dimensions_of_bonding": 3, "is_polar": false, "nearest_neighbours_Å": {"Ni–Sb": 2.52, "K–Ni": 3.16, "K–Sb": 3.53}, "neighbours": {"K1": "2 Ni at 3.16 Å (58° apart), 6 Sb (2 at 3.53 and 4 at 3.62 Å) and 4 K (2 at 3.77 and 2 at 4.10 Å)", "K2": "8 Sb (2 at 3.61, 4 at 3.74 and 2 at 4.32 Å), 6 K (2 at 3.77, 2 at 4.10 and 2 at 4.27 Å) and 4 Ni at 4.14 Å", "Ni": "4 Sb at 2.52 Å, 2 Ni at 3.06 Å and 2 K at 3.16 Å", "Sb": "2 Ni at 2.52 Å (75° apart), 1 Sb at 2.81 Å and 8 K (6 at 3.53 to 3.74 and 2 at 4.32 to 4.42 Å) [3 more Sb at 4.18 to 4.28 Å]"}, "lowest_mixture_of_other_formulas": [{"formula": "K5Sb4", "space_group": "C2/m", "share_of_atoms": 0.72, "formation_energy_eV_per_atom": -0.571, "structure_is_from": "the Materials Project"}, {"formula": "NiSb", "space_group": "P6_3/mmc", "share_of_atoms": 0.16, "formation_energy_eV_per_atom": -0.273, "structure_is_from": "the Materials Project"}, {"formula": "Ni", "share_of_atoms": 0.12}], "energy_above_that_mixture_meV_per_atom": 34}, "structure": {"cell": {"a": 7.091, "b": 13.982, "c": 6.12}, "sites": [["K", "4c", 0, 0.1979, 0.25], ["K", "4c", 0, 0.6064, 0.25], ["Ni", "4a", 0, 0, 0], ["Sb", "8g", 0.1978, 0.8982, 0.25]], "relaxed_in": "r²SCAN+rVV10", "before_relaxation": {"source": "a calculated one from the Alexandria database", "space_group": "Cmcm", "cell": {"a": 7.198, "b": 14.311, "c": 6.214}, "sites": [["K", "4c", 0, 0.1991, 0.25], ["K", "4c", 0, 0.6035, 0.25], ["Ni", "4a", 0, 0, 0], ["Sb", "8g", 0.1977, 0.9002, 0.25]]}}, "notes_on_the_results": {"notes": ["With a gap as narrow as this crystal's, r²SCAN+rVV10 can put the wrong valley lowest, as it does in Ge.", "The relaxed crystal is itself among the listed phases, one built by analogy with a form of K₂NiAs₂.", "No moments survive from a start with parallel spins.", "The band gap is direct, at a point near k = (0.49, 0, 0). The valence bands are as high at a point near k = (0.62, 0, 0), to within 0.01 eV. Here k is in the reciprocal axes of the conventional cell.", "Spin–orbit coupling changes the gap by at most a third, and on average narrows the direct gaps by under a third of the least one, so the bands are taken not to be inverted by it."], "on_the_method": {"known_error": "On compounds with a large volume per atom in our tests, it missed measured formation enthalpies by 0.06 eV per atom and volumes by 1.7% on average. Its competing phases and elements may have used any of our builds. Put on one zero, their energies agreed within 0.13 meV per atom in nine of ten, but about one magnetic run in fifty ended in another state."}}, "run_times": {"relaxation_and_ground_state": ["The learned potential PET-OMat, first guess at the structure, which DFT may not use (10 atoms): 8 s on 4 vCPUs (AMD EPYC).", "r²SCAN+rVV10 single point, 5 runs (10 atoms): from 9 s (48 k-points, light settings) to 21 s (36 k-points, spin-polarised) on 4 vCPUs (Intel Xeon), summing to 75 s.", "r²SCAN+rVV10 relaxation (10 atoms, 72 k-points, 5 steps): 10 s on 16 vCPUs (Intel Xeon).", "r²SCAN+rVV10 single point with band energies, 3 runs (10 atoms, 96 k-points): from 11 s (bands at 34 k-points) to 13 s (bands at 97 k-points) on 16 vCPUs (Intel Xeon), summing to 35 s.", "r²SCAN+rVV10 single point with band energies, 3 runs (10 atoms, 96 k-points): from 18 s (bands at 10 k-points) to 25 s (bands at 25 k-points) on 4 vCPUs (Intel Xeon), summing to 62 s.", "r²SCAN+rVV10+SOC single point with band energies, 2 runs (10 atoms, 48 k-points): 8 s (bands at 11 k-points) and 14 s (with a search for the band edges over many further k-points) on 16 vCPUs (AMD EPYC).", "Together these used 28 vCPU-minutes."]}}